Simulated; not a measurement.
{"formula": "BaTi2O5", "space_group": "C2", "property": "shifts of the vibrations at Γ with pressure", "method": {"name": "harmonic modes at Γ, from force constants by perturbation theory in r²SCAN, in cells with 2% less and more volume, with the shape and atoms relaxed", "program": "The DFT code, with our own scripts for the modes and their slopes", "known_error": "In our tests on 14 insulators without moments, half of 62 measured slopes, all under 10 cm⁻¹ per GPa, were met within 0.4, and nine in ten within 1.1."}, "notes": ["A Grüneisen parameter is −d ln ν/d ln V, and a slope is that times the frequency over the bulk modulus, both at zero pressure and 0 K.", "In our tests, two codes' Grüneisen parameters differed by up to 0.15 for lines above 170 cm⁻¹, and mostly by up to 0.4 for those from 90 to 150, and none under 90 was compared. For a line near 90 cm⁻¹ that pressure softens fast, they were −5.9 and −4.4.", "Polar modes are taken at their transverse frequencies.", "The cell's angles change too, so the axes' changes needn't add up to the volume's.", "The remaining notes are on the crystal's structure and ground state.", "The gap in r²SCAN is typically 20 to 30% too narrow, by our tests."], "values": {"highest_mode_slope_cm-1_per_GPa": 2.6, "highest_mode_gruneisen_parameter": 0.38, "least_gruneisen_parameter_of_modes_from_50_cm-1": -0.52, "modes": [{"frequency_cm-1": 73, "symmetry": "B", "allowed_in": "Raman and infrared", "gruneisen_parameter": 5.0, "slope_cm-1_per_GPa": 2.9, "kinetic_energy_and_motion": "Ba 82%"}, {"frequency_cm-1": 89, "symmetry": "A", "allowed_in": "Raman and infrared", "gruneisen_parameter": 2.3, "slope_cm-1_per_GPa": 1.6, "kinetic_energy_and_motion": "Ba 95%"}, {"frequency_cm-1": 90, "symmetry": "B", "allowed_in": "Raman and infrared", "gruneisen_parameter": 4.1, "slope_cm-1_per_GPa": 2.9, "kinetic_energy_and_motion": "Ba 78%, Ti 17%"}, {"frequency_cm-1": 93, "symmetry": "B", "allowed_in": "Raman and infrared", "gruneisen_parameter": 2.0, "slope_cm-1_per_GPa": 1.5, "kinetic_energy_and_motion": "Ba 92%"}, {"frequency_cm-1": 97, "symmetry": "A", "allowed_in": "Raman and infrared", "gruneisen_parameter": 2.0, "slope_cm-1_per_GPa": 1.5, "kinetic_energy_and_motion": "Ba 97%"}, {"frequency_cm-1": 100, "symmetry": "A", "allowed_in": "Raman and infrared", "gruneisen_parameter": 1.6, "slope_cm-1_per_GPa": 1.3, "kinetic_energy_and_motion": "Ba 85%"}, {"frequency_cm-1": 109, "symmetry": "B", "allowed_in": "Raman and infrared", "gruneisen_parameter": 2.3, "slope_cm-1_per_GPa": 1.9, "kinetic_energy_and_motion": "Ba 53%, O 25%, Ti 22%"}, {"frequency_cm-1": 120, "symmetry": "B", "allowed_in": "Raman and infrared", "gruneisen_parameter": 4.2, "slope_cm-1_per_GPa": 4.0, "kinetic_energy_and_motion": "Ba 46%, O 46%"}, {"frequency_cm-1": 124, "symmetry": "A", "allowed_in": "Raman and infrared", "gruneisen_parameter": 1.6, "slope_cm-1_per_GPa": 1.5, "kinetic_energy_and_motion": "Ti 45%, Ba 42%"}, {"frequency_cm-1": 131, "symmetry": "A", "allowed_in": "Raman and infrared", "gruneisen_parameter": 1.4, "slope_cm-1_per_GPa": 1.5, "kinetic_energy_and_motion": "Ti 56%, O 38%"}, {"frequency_cm-1": 148, "symmetry": "B", "allowed_in": "Raman and infrared", "gruneisen_parameter": 1.9, "slope_cm-1_per_GPa": 2.2, "kinetic_energy_and_motion": "Ti 79%, O 20%"}, {"frequency_cm-1": 155, "symmetry": "B", "allowed_in": "Raman and infrared", "gruneisen_parameter": 3.9, "slope_cm-1_per_GPa": 4.7, "kinetic_energy_and_motion": "Ti 41%, O 40%, Ba 19%"}, {"frequency_cm-1": 156, "symmetry": "A", "allowed_in": "Raman and infrared", "gruneisen_parameter": 0.8, "slope_cm-1_per_GPa": 0.9, "kinetic_energy_and_motion": "Ti 60%, O 29%"}, {"frequency_cm-1": 159, "symmetry": "B", "allowed_in": "Raman and infrared", "gruneisen_parameter": 2.7, "slope_cm-1_per_GPa": 3.3, "kinetic_energy_and_motion": "Ti 57%, O 28%, Ba 15%"}, {"frequency_cm-1": 174, "symmetry": "B", "allowed_in": "Raman and infrared", "gruneisen_parameter": 1.71, "slope_cm-1_per_GPa": 2.3, "kinetic_energy_and_motion": "O 60%, Ti 29%"}, {"frequency_cm-1": 178, "symmetry": "A", "allowed_in": "Raman and infrared", "gruneisen_parameter": 1.82, "slope_cm-1_per_GPa": 2.5, "kinetic_energy_and_motion": "Ti 55%, O 40%"}, {"frequency_cm-1": 186, "symmetry": "B", "allowed_in": "Raman and infrared", "gruneisen_parameter": 0.15, "slope_cm-1_per_GPa": 0.2, "kinetic_energy_and_motion": "Ti 72%, O 25%"}, {"frequency_cm-1": 192, "symmetry": "A", "allowed_in": "Raman and infrared", "gruneisen_parameter": 2.66, "slope_cm-1_per_GPa": 4.0, "kinetic_energy_and_motion": "Ti 89%"}, {"frequency_cm-1": 203, "symmetry": "B", "allowed_in": "Raman and infrared", "gruneisen_parameter": 2.7, "slope_cm-1_per_GPa": 4.3, "kinetic_energy_and_motion": "Ti 89%"}, {"frequency_cm-1": 207, "symmetry": "A", "allowed_in": "Raman and infrared", "gruneisen_parameter": 2.46, "slope_cm-1_per_GPa": 3.9, "kinetic_energy_and_motion": "Ti 53%, O 45%"}, {"frequency_cm-1": 223, "symmetry": "A", "allowed_in": "Raman and infrared", "gruneisen_parameter": 1.83, "slope_cm-1_per_GPa": 3.2, "kinetic_energy_and_motion": "O 77%, Ti 20%"}, {"frequency_cm-1": 231, "symmetry": "A", "allowed_in": "Raman and infrared", "gruneisen_parameter": 1.88, "slope_cm-1_per_GPa": 3.4, "kinetic_energy_and_motion": "O 58%, Ti 40%"}, {"frequency_cm-1": 233, "symmetry": "B", "allowed_in": "Raman and infrared", "gruneisen_parameter": 1.24, "slope_cm-1_per_GPa": 2.3, "kinetic_energy_and_motion": "O 86%"}, {"frequency_cm-1": 261, "symmetry": "B", "allowed_in": "Raman and infrared", "gruneisen_parameter": 0.81, "slope_cm-1_per_GPa": 1.6, "kinetic_energy_and_motion": "O 87%"}, {"frequency_cm-1": 265, "symmetry": "A", "allowed_in": "Raman and infrared", "gruneisen_parameter": 1.46, "slope_cm-1_per_GPa": 3.0, "kinetic_energy_and_motion": "O 94%"}, {"frequency_cm-1": 270, "symmetry": "B", "allowed_in": "Raman and infrared", "gruneisen_parameter": 1.16, "slope_cm-1_per_GPa": 2.4, "kinetic_energy_and_motion": "O 84%, Ti 15%"}, {"frequency_cm-1": 275, "symmetry": "A", "allowed_in": "Raman and infrared", "gruneisen_parameter": 1.14, "slope_cm-1_per_GPa": 2.4, "kinetic_energy_and_motion": "O 73%, Ti 26%"}, {"frequency_cm-1": 278, "symmetry": "B", "allowed_in": "Raman and infrared", "gruneisen_parameter": 0.98, "slope_cm-1_per_GPa": 2.1, "kinetic_energy_and_motion": "O 87%"}, {"frequency_cm-1": 279, "symmetry": "A", "allowed_in": "Raman and infrared", "gruneisen_parameter": 1.49, "slope_cm-1_per_GPa": 3.2, "kinetic_energy_and_motion": "O 74%, Ti 26%; stretches Ti–O"}, {"frequency_cm-1": 290, "symmetry": "A", "allowed_in": "Raman and infrared", "gruneisen_parameter": 1.0, "slope_cm-1_per_GPa": 2.3, "kinetic_energy_and_motion": "O 84%, Ti 15%"}, {"frequency_cm-1": 303, "symmetry": "B", "allowed_in": "Raman and infrared", "gruneisen_parameter": 0.98, "slope_cm-1_per_GPa": 2.3, "kinetic_energy_and_motion": "O 78%, Ti 22%"}, {"frequency_cm-1": 305, "symmetry": "A", "allowed_in": "Raman and infrared", "gruneisen_parameter": 1.35, "slope_cm-1_per_GPa": 3.2, "kinetic_energy_and_motion": "O 78%, Ti 21%"}, {"frequency_cm-1": 306, "symmetry": "B", "allowed_in": "Raman and infrared", "gruneisen_parameter": 1.02, "slope_cm-1_per_GPa": 2.4, "kinetic_energy_and_motion": "O 92%"}, {"frequency_cm-1": 316, "symmetry": "A", "allowed_in": "Raman and infrared", "gruneisen_parameter": 1.3, "slope_cm-1_per_GPa": 3.2, "kinetic_energy_and_motion": "O 74%, Ti 26%"}, {"frequency_cm-1": 320, "symmetry": "B", "allowed_in": "Raman and infrared", "gruneisen_parameter": 1.34, "slope_cm-1_per_GPa": 3.3, "kinetic_energy_and_motion": "O 71%, Ti 28%"}, {"frequency_cm-1": 323, "symmetry": "A", "allowed_in": "Raman and infrared", "gruneisen_parameter": 0.69, "slope_cm-1_per_GPa": 1.7, "kinetic_energy_and_motion": "O 94%"}, {"frequency_cm-1": 330, "symmetry": "B", "allowed_in": "Raman and infrared", "gruneisen_parameter": 0.08, "slope_cm-1_per_GPa": 0.2, "kinetic_energy_and_motion": "O 83%, Ti 17%"}, {"frequency_cm-1": 334, "symmetry": "B", "allowed_in": "Raman and infrared", "gruneisen_parameter": 0.95, "slope_cm-1_per_GPa": 2.5, "kinetic_energy_and_motion": "O 73%, Ti 27%"}, {"frequency_cm-1": 337, "symmetry": "A", "allowed_in": "Raman and infrared", "gruneisen_parameter": -0.52, "slope_cm-1_per_GPa": -1.4, "kinetic_energy_and_motion": "O 78%, Ti 22%"}, {"frequency_cm-1": 345, "symmetry": "A", "allowed_in": "Raman and infrared", "gruneisen_parameter": 0.79, "slope_cm-1_per_GPa": 2.1, "kinetic_energy_and_motion": "O 82%, Ti 18%"}, {"frequency_cm-1": 348, "symmetry": "A", "allowed_in": "Raman and infrared", "gruneisen_parameter": 0.82, "slope_cm-1_per_GPa": 2.2, "kinetic_energy_and_motion": "O 70%, Ti 30%"}, {"frequency_cm-1": 353, "symmetry": "B", "allowed_in": "Raman and infrared", "gruneisen_parameter": 0.86, "slope_cm-1_per_GPa": 2.4, "kinetic_energy_and_motion": "O 51%, Ti 49%"}, {"frequency_cm-1": 360, "symmetry": "B", "allowed_in": "Raman and infrared", "gruneisen_parameter": 0.96, "slope_cm-1_per_GPa": 2.7, "kinetic_energy_and_motion": "O 86%"}, {"frequency_cm-1": 372, "symmetry": "A", "allowed_in": "Raman and infrared", "gruneisen_parameter": 2.02, "slope_cm-1_per_GPa": 5.8, "kinetic_energy_and_motion": "O 91%; stretches Ti–O"}, {"frequency_cm-1": 375, "symmetry": "A", "allowed_in": "Raman and infrared", "gruneisen_parameter": 1.0, "slope_cm-1_per_GPa": 2.9, "kinetic_energy_and_motion": "O 79%, Ti 21%"}, {"frequency_cm-1": 400, "symmetry": "B", "allowed_in": "Raman and infrared", "gruneisen_parameter": 1.03, "slope_cm-1_per_GPa": 3.2, "kinetic_energy_and_motion": "O 93%"}, {"frequency_cm-1": 410, "symmetry": "A", "allowed_in": "Raman and infrared", "gruneisen_parameter": 1.14, "slope_cm-1_per_GPa": 3.6, "kinetic_energy_and_motion": "Ti 51%, O 49%"}, {"frequency_cm-1": 414, "symmetry": "B", "allowed_in": "Raman and infrared", "gruneisen_parameter": 2.39, "slope_cm-1_per_GPa": 7.7, "kinetic_energy_and_motion": "O 97%; stretches Ti–O"}, {"frequency_cm-1": 422, "symmetry": "B", "allowed_in": "Raman and infrared", "gruneisen_parameter": 0.88, "slope_cm-1_per_GPa": 2.9, "kinetic_energy_and_motion": "O 54%, Ti 44%"}, {"frequency_cm-1": 427, "symmetry": "A", "allowed_in": "Raman and infrared", "gruneisen_parameter": 0.6, "slope_cm-1_per_GPa": 2.0, "kinetic_energy_and_motion": "O 87%"}, {"frequency_cm-1": 455, "symmetry": "B", "allowed_in": "Raman and infrared", "gruneisen_parameter": 0.57, "slope_cm-1_per_GPa": 2.0, "kinetic_energy_and_motion": "O 81%, Ti 19%"}, {"frequency_cm-1": 480, "symmetry": "A", "allowed_in": "Raman and infrared", "gruneisen_parameter": 0.73, "slope_cm-1_per_GPa": 2.7, "kinetic_energy_and_motion": "O 94%; stretches Ti–O"}, {"frequency_cm-1": 481, "symmetry": "A", "allowed_in": "Raman and infrared", "gruneisen_parameter": 0.64, "slope_cm-1_per_GPa": 2.4, "kinetic_energy_and_motion": "O 64%, Ti 36%"}, {"frequency_cm-1": 500, "symmetry": "B", "allowed_in": "Raman and infrared", "gruneisen_parameter": 0.81, "slope_cm-1_per_GPa": 3.2, "kinetic_energy_and_motion": "O 97%; stretches Ti–O"}, {"frequency_cm-1": 524, "symmetry": "A", "allowed_in": "Raman and infrared", "gruneisen_parameter": 1.52, "slope_cm-1_per_GPa": 6.2, "kinetic_energy_and_motion": "O 100%; stretches Ti–O"}, {"frequency_cm-1": 527, "symmetry": "A", "allowed_in": "Raman and infrared", "gruneisen_parameter": 0.58, "slope_cm-1_per_GPa": 2.4, "kinetic_energy_and_motion": "O 71%, Ti 28%; stretches Ti–O"}, {"frequency_cm-1": 537, "symmetry": "B", "allowed_in": "Raman and infrared", "gruneisen_parameter": 0.73, "slope_cm-1_per_GPa": 3.1, "kinetic_energy_and_motion": "O 68%, Ti 32%; stretches Ti–O"}, {"frequency_cm-1": 549, "symmetry": "B", "allowed_in": "Raman and infrared", "gruneisen_parameter": -0.42, "slope_cm-1_per_GPa": -1.8, "kinetic_energy_and_motion": "O 91%; stretches Ti–O"}, {"frequency_cm-1": 566, "symmetry": "A", "allowed_in": "Raman and infrared", "gruneisen_parameter": -0.49, "slope_cm-1_per_GPa": -2.1, "kinetic_energy_and_motion": "O 94%; stretches Ti–O"}, {"frequency_cm-1": 574, "symmetry": "B", "allowed_in": "Raman and infrared", "gruneisen_parameter": 1.34, "slope_cm-1_per_GPa": 6.0, "kinetic_energy_and_motion": "O 100%; stretches Ti–O"}, {"frequency_cm-1": 591, "symmetry": "B", "allowed_in": "Raman and infrared", "gruneisen_parameter": 1.31, "slope_cm-1_per_GPa": 6.0, "kinetic_energy_and_motion": "O 88%; stretches Ti–O"}, {"frequency_cm-1": 644, "symmetry": "B", "allowed_in": "Raman and infrared", "gruneisen_parameter": 0.63, "slope_cm-1_per_GPa": 3.1, "kinetic_energy_and_motion": "O 76%, Ti 24%; stretches Ti–O"}, {"frequency_cm-1": 651, "symmetry": "A", "allowed_in": "Raman and infrared", "gruneisen_parameter": 0.57, "slope_cm-1_per_GPa": 2.9, "kinetic_energy_and_motion": "O 78%, Ti 21%; stretches Ti–O"}, {"frequency_cm-1": 692, "symmetry": "B", "allowed_in": "Raman and infrared", "gruneisen_parameter": 1.02, "slope_cm-1_per_GPa": 5.5, "kinetic_energy_and_motion": "O 92%; stretches Ti–O"}, {"frequency_cm-1": 702, "symmetry": "A", "allowed_in": "Raman and infrared", "gruneisen_parameter": 0.94, "slope_cm-1_per_GPa": 5.1, "kinetic_energy_and_motion": "O 93%; stretches Ti–O"}, {"frequency_cm-1": 755, "symmetry": "B", "allowed_in": "Raman and infrared", "gruneisen_parameter": 0.86, "slope_cm-1_per_GPa": 5.0, "kinetic_energy_and_motion": "O 86%; stretches Ti–O"}, {"frequency_cm-1": 783, "symmetry": "A", "allowed_in": "Raman and infrared", "gruneisen_parameter": 0.57, "slope_cm-1_per_GPa": 3.5, "kinetic_energy_and_motion": "O 80%, Ti 20%; stretches Ti–O"}, {"frequency_cm-1": 833, "symmetry": "B", "allowed_in": "Raman and infrared", "gruneisen_parameter": 0.39, "slope_cm-1_per_GPa": 2.5, "kinetic_energy_and_motion": "O 81%, Ti 19%; stretches Ti–O"}, {"frequency_cm-1": 885, "symmetry": "A", "allowed_in": "Raman and infrared", "gruneisen_parameter": 0.38, "slope_cm-1_per_GPa": 2.6, "kinetic_energy_and_motion": "O 77%, Ti 23%; stretches Ti–O"}], "bulk_modulus_GPa": 129, "percent_change_of_axes_for_1_percent_of_volume": {"a": 0.2, "b": 0.23, "c": 0.55}}, "structure": {"cell": {"a": 16.902, "b": 3.926, "c": 9.475, "beta": 102.98}, "sites": [["Ba", "2a", 0, 0, 0], ["Ba", "4c", 0.1317, 0.9979, 0.4836], ["Ti", "4c", 0.0387, 0.4714, 0.7095], ["Ti", "4c", 0.1665, 0.5054, 0.1955], ["Ti", "4c", 0.2064, 0.5098, 0.8729], ["O", "2b", 0, 0.51, 0.5], ["O", "4c", 0.035, 0.0162, 0.7093], ["O", "4c", 0.0577, 0.5111, 0.2111], ["O", "4c", 0.1084, 0.5051, 0.9263], ["O", "4c", 0.1525, 0.5059, 0.6858], ["O", "4c", 0.1753, 0.0065, 0.1627], ["O", "4c", 0.2109, 0.5032, 0.3776], ["O", "4c", 0.2352, 0.0073, 0.8991]], "relaxed_in": "r²SCAN", "starting_structure": "a measured one from the Crystallography Open Database"}, "ground_state": {"method": "r²SCAN", "program": "dft", "energy_above_hull_meV_per_atom": 5, "magnetic_order": "none"}, "notes_on_the_results": {"notes": ["A separate calculation of its harmonic spectrum, by frozen waves, found no imaginary mode at its own wavevectors."]}, "run_times": {"this_property": ["r²SCAN relaxation in a fixed cell, 7 runs (24 atoms, 144 k-points): from 25 s (1 step) to 57 s (8 steps) on 16 vCPUs (AMD EPYC), summing to 5.3 min.", "r²SCAN DFPT Γ-point phonons with their ground state, 3 runs (24 atoms, 36 k-points): 55 to 65 s each on 16 vCPUs (AMD EPYC), summing to 3.0 min.", "Together these used 2.2 vCPU-hours."]}}